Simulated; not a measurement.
{"formula": "Ba2NbO3N", "space_group": "Cmcm", "property": "relaxed structure and formation energy", "method": {"name": "r²SCAN", "program": "dft", "known_error": "On oxides and halides in our tests, it missed measured formation enthalpies by 0.07 eV per atom and volumes by 1% on average. Its competing phases and elements may have used any of our builds. Put on one zero, their energies agreed within 0.13 meV per atom in nine of ten, but about one magnetic run in fifty ended in another state."}, "notes": ["The hull is built from a list of measured and predicted phases of these elements, in the same method. Most of those were relaxed by a learned potential and then loosely by DFT, which in a few left the potential's cell as it was.", "In our tests the cohesive energies of 22 transition metals missed by 0.4 eV per atom on average, and a compound carries its elements' errors in proportion.", "A label such as O1 counts that element's sites, in the structure's order.", "The formation energy is relative to bcc Ba, bcc Nb, O₂ molecules and N₂ molecules.", "Our list of phases has no other structure of this formula, so none was compared."], "caution": "Some of these results are doubtful; see the notes after them.", "values": {"formation_energy_eV_per_atom": -2.657, "energy_above_hull_meV_per_atom": 0, "cohesive_energy_eV_per_atom": 6.06, "band_gap_eV": 0.98, "gap_is_direct": true, "least_direct_gap_eV": 0.98, "density_g_per_cm3": 6.23, "volume_Å3_per_atom": 16.34, "magnetic_order": "none", "dimensions_of_bonding": 3, "is_polar": false, "nearest_neighbours_Å": {"Nb–N": 1.98, "Nb–O": 2.03, "Ba–O": 2.73}, "neighbours": {"Ba": "7 O at 2.73 to 3.08 Å and 2 N at 2.88 Å", "Nb": "2 N at 1.98 Å and 4 O (2 at 2.03 and 2 at 2.16 Å) [NbN₂O₄ octahedron, angles 85 to 95°]", "O1": "2 Nb at 2.16 Å (180° apart) and 4 Ba at 2.79 Å", "O2": "1 Nb at 2.03 Å and 5 Ba at 2.73 to 3.08 Å", "N": "2 Nb at 1.98 Å (180° apart) and 4 Ba at 2.88 Å"}, "shortest_distances_of_other_pairs_Å": {"Ba–Nb": 3.48, "Ba–Ba": 3.88, "Nb–Nb": 3.97}, "lowest_mixture_of_other_formulas": [{"formula": "Ba6Nb2O11", "space_group": "P1", "share_of_atoms": 0.543, "formation_energy_eV_per_atom": -3.081, "structure_is_by_analogy": true}, {"formula": "BaNbO2N", "space_group": "Pmc2_1", "share_of_atoms": 0.286, "formation_energy_eV_per_atom": -2.546, "structure_is_from": "our own calculations"}, {"formula": "Ba2NbN3", "space_group": "C2/c", "share_of_atoms": 0.171, "formation_energy_eV_per_atom": -1.258, "structure_is_from": "the Materials Project"}], "energy_above_that_mixture_meV_per_atom": -41}, "structure": {"cell": {"a": 13.376, "b": 5.87, "c": 5.829}, "sites": [["Ba", "8g", 0.1449, 0.2356, 0.25], ["Nb", "4c", 0, 0.7291, 0.25], ["O", "4a", 0, 0, 0], ["O", "8g", 0.151, 0.7602, 0.25], ["N", "4b", 0, 0.5, 0]], "relaxed_in": "r²SCAN", "before_relaxation": {"source": "a calculated one from the Open Quantum Materials Database", "space_group": "Cmcm", "cell": {"a": 13.366, "b": 5.884, "c": 5.845}, "sites": [["Ba", "8g", 0.1454, 0.2379, 0.25], ["Nb", "4c", 0, 0.7307, 0.25], ["O", "4a", 0, 0, 0], ["O", "8g", 0.1534, 0.7602, 0.25], ["N", "4b", 0, 0.5, 0]]}}, "notes_on_the_results": {"notes": ["A learned potential took the relaxation's first steps, and DFT finished it. Its relaxation looked for no distortion of lower symmetry, except any that an order of spins or orbitals brings. A separate calculation of its harmonic phonons, in the same method, gave an imaginary mode. That may mean that the crystal would distort at 0 K. These values are for the structure as given.", "Through its 7 O and 2 N, Ba shares faces with 5 Ba and 4 Nb, edges with 4 Ba, and corners with 8 Ba and 1 Nb. Through its 4 O and 2 N, Nb shares faces with 8 Ba, and corners with 2 Ba and 4 Nb (Nb–N/O–Nb 180°).", "The relaxed crystal is itself among the listed phases, one from OQMD.", "No moments survive from a start with parallel spins.", "The band gap is direct, at Γ.", "At its size, the gap in r²SCAN is typically 20 to 40% too narrow, by our tests, and can be under half the real one."]}, "run_times": {"relaxation_and_ground_state": ["The learned potential PET-MAD, first guess at the structure, which DFT may not use (14 atoms): 11 s on 4 vCPUs (AMD EPYC).", "r²SCAN single point, 3 runs (14 atoms): from 13 s (200 k-points) to 24 s (256 k-points) on 4 vCPUs (Intel Xeon), summing to 51 s.", "r²SCAN relaxation (14 atoms, 96 k-points, 6 steps): 15 s on 4 vCPUs (Intel Xeon 6975P-C).", "r²SCAN single point with band energies, 2 runs (14 atoms, 120 k-points): 11 s (bands at 8 k-points) and 14 s (bands at 114 k-points) on 4 vCPUs.", "Together these used 6.8 vCPU-minutes."]}}